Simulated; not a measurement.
{"formula": "ZrMn6Ge5Sb", "space_group": "P-6m2", "property": "relaxed structure and formation energy", "method": {"name": "r²SCAN", "program": "dft", "known_error": "On magnetic metals in our tests, it missed measured formation enthalpies by 0.08 eV per atom and volumes by 2% on average. Its competing phases and elements may have used any of our builds. Put on one zero, their energies agreed within 0.13 meV per atom in nine of ten, but about one magnetic run in fifty ended in another state."}, "notes": ["A learned potential took the relaxation's first steps, and DFT finished it. No distortion of lower symmetry was looked for, except any that an order of spins or orbitals brings, so the crystal may be unstable against one.", "The values with spin–orbit coupling rest on a further run, with no atom moved and the spins started along c. All the others leave it out.", "The hull is built from a list of measured and predicted phases of these elements, in the same method. Most of those were relaxed by a learned potential and then loosely by DFT, which in a few left the potential's cell as it was.", "In our tests the cohesive energies of 22 transition metals missed by 0.4 eV per atom on average, and a compound carries its elements' errors in proportion.", "The states at the Fermi level are averaged over about 0.1 eV.", "A label such as Ge1 counts that element's sites, in the structure's order.", "Our list of phases has no other structure of this formula, so none was compared.", "r²SCAN can give a metal moments that are too large, or that the real one lacks, and can choose the wrong order."], "caution": "Some of these results are doubtful; see the notes after them.", "structure": {"cell": {"a": 5.161, "c": 8.334}, "sites": [["Zr", "1a", 0, 0, 0], ["Mn", "6n", 0.4981, 0.5019, 0.2435], ["Ge", "1c", "1/3", "2/3", 0], ["Ge", "1d", "1/3", "2/3", 0.5], ["Ge", "1e", "2/3", "1/3", 0], ["Ge", "2g", 0, 0, 0.3332], ["Sb", "1f", "2/3", "1/3", 0.5]], "relaxed_in": "r²SCAN", "before_relaxation": {"source": "a calculated one, made by putting other elements into a structure from the Materials Project or the Crystallography Open Database and relaxing it with the learned potential PET-OMat", "space_group": "P-6m2", "cell": {"a": 5.164, "c": 8.244}, "sites": [["Zr", "1a", 0, 0, 0], ["Mn", "6n", 0.498, 0.502, 0.244], ["Ge", "1c", "1/3", "2/3", 0], ["Ge", "1d", "1/3", "2/3", 0.5], ["Ge", "1e", "2/3", "1/3", 0], ["Ge", "2g", 0, 0, 0.3359], ["Sb", "1f", "2/3", "1/3", 0.5]]}}, "values": {"formation_energy_eV_per_atom": -0.234, "energy_above_hull_meV_per_atom": 66, "cohesive_energy_eV_per_atom": 3.85, "band_gap_eV": 0.0, "states_at_fermi_level_per_eV_per_atom": 0.35, "unenhanced_sommerfeld_coefficient_mJ_per_K2_per_mol_of_atoms": 0.81, "density_g_per_cm3": 7.82, "volume_Å3_per_atom": 14.79, "magnetic_order": "antiferromagnetic", "kind_of_order_is_decided_in_this_method": false, "net_moment_μB_per_formula_unit": 0.0, "formation_energy_with_spin_orbit_eV_per_atom": -0.233, "band_gap_with_spin_orbit_eV": 0.0, "states_at_fermi_level_with_spin_orbit_per_eV_per_atom": 0.34, "dimensions_of_bonding": 3, "is_polar": false, "nearest_neighbours_Å": {"Mn–Ge": 2.51, "Mn–Sb": 2.62, "Zr–Ge": 2.78}, "neighbours": {"Zr": "8 Ge (2 at 2.78 and 6 at 2.98 Å) and 12 Mn at 3.28 Å", "Mn": "5 Ge at 2.51 to 2.69 Å, 4 Mn (2 at 2.55 and 2 at 2.61 Å), 1 Sb at 2.62 Å and 2 Zr at 3.28 Å [distorted icosahedron]", "Ge1 and Ge3": "6 Mn at 2.51 to 2.53 Å, 3 Zr at 2.98 Å and 3 Ge at 2.98 Å", "Ge2": "6 Mn at 2.60 Å and 3 Sb at 2.98 Å", "Ge4": "6 Mn at 2.69 Å, 1 Zr at 2.78 Å and 1 Ge at 2.78 Å", "Sb": "6 Mn at 2.62 Å and 3 Ge at 2.98 Å"}, "lowest_mixture_of_other_formulas": [{"formula": "Mn5Ge3", "space_group": "P6_3/mcm", "share_of_atoms": 0.615, "formation_energy_eV_per_atom": -0.193, "structure_is_from": "the Materials Project"}, {"formula": "ZrGe2", "space_group": "Cmcm", "share_of_atoms": 0.231, "formation_energy_eV_per_atom": -0.625, "structure_is_from": "the Materials Project"}, {"formula": "MnSb", "space_group": "P6_3/mmc", "share_of_atoms": 0.154, "formation_energy_eV_per_atom": -0.235, "structure_is_from": "the Materials Project"}], "energy_above_that_mixture_meV_per_atom": 66}, "notes_on_the_results": {"notes": ["The formation energy is relative to ω-Zr (lower in r²SCAN than its usual form), antiferromagnetic δ-Mn (lower in r²SCAN than its usual form), diamond Ge and rhombohedral Sb.", "The magnetic order is undecided, since the lowest states are too close to rank with confidence."]}, "run_times": {"relaxation_and_ground_state": ["The learned potential PET-OMat, first guess at the structure, which DFT may not use (13 atoms): 11 s on 4 vCPUs (AMD EPYC).", "r²SCAN single point, 10 runs (13 atoms): from 13 s (245 k-points, light settings) to 42 s (600 k-points, spin-polarised) on 4 vCPUs (AMD EPYC), summing to 4.5 min.", "r²SCAN single point, 17 runs (spin-polarised): from 16 s (13 atoms, 245 k-points, light settings) to 56 s (26 atoms, 300 k-points) on 16 vCPUs, summing to 7.7 min.", "r²SCAN relaxation (13 atoms, 320 k-points, spin-polarised, 6 steps): 96 s on 4 vCPUs (Intel Xeon 6975P-C).", "r²SCAN relaxation, 3 runs (spin-polarised): from 19 s (13 atoms, 245 k-points, 5 steps) to 51 s (26 atoms, 147 k-points, 4 steps) on 16 vCPUs (AMD EPYC), summing to 2.0 min.", "r²SCAN single point (13 atoms, 196 k-points, spin-polarised, light settings): 70 s on 4 vCPUs (AMD EPYC).", "r²SCAN single point with band energies (26 atoms, 300 k-points, bands at 78 k-points, spin-polarised): 64 s on 16 vCPUs (AMD EPYC).", "r²SCAN single point with density of states (26 atoms, 72 k-points, 576-point k-mesh for the density of states, spin-polarised): 45 s on 16 vCPUs (AMD EPYC).", "r²SCAN+SOC single point with density of states (26 atoms, 72 k-points, 576-point k-mesh for the density of states): 88 s on 16 vCPUs (AMD EPYC).", "Together these used 4.0 vCPU-hours."]}}